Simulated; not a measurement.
{"step": "NiCl2* → NiCl* + Cl*", "covered_by": "Si*, 3 in the cell, or 2.6 a nm²", "face": "NiSi(111)", "about": "Part of a network of reactions for the thermal atomic layer deposition of NiSi on itself. The slab was cut from the crystal at rev-vdW-DF2's lattice (a = 5.156, b = 3.364, c = 5.600 Å), and is 8.2 Å thick, with its lowest 57% of atoms held and Ni and Si outermost. In rev-vdW-DF2 it had the lowest surface energy, by only 1 to 3%, of 39 endings of 9 low-index faces that aren't polar, each in its smallest cell, at chemical potentials midway between those of the film's equilibria with its two neighbouring solids. In rev-vdW-DF2's tests of this slab with Cl, CO and an adatom, a finer k-mesh than the energies' moved an energy of adsorption by up to 0.01 eV (0.8%), a wider cell (where the site was the same) by 0.009 eV (0.7%), and more held layers by 0.03 eV (2.3%), where the percentages are of those energies' mean size.", "method": "Plane-wave PAW DFT in our DFT code. rev-vdW-DF2 made the structures and vibrations, from starts that learned potentials proposed, and r²SCAN+rVV10, optB88-vdW and RPBE are single points on those structures. optB88-vdW is close kin to rev-vdW-DF2, so their agreement shows little. RPBE has no dispersion, so it binds large fragments too weakly, to the slab and to each other. A star marks what is adsorbed. Energies are electronic, with no zero-point energy unless they say so. PET-MAD ran with D3 dispersion. The slab is Ni42Si48, with its lowest 51 atoms held, in a cell of 1.16 nm² by 25 Å, with a dipole correction. Its k-mesh is 2×2 shifted for structures and 3×3 shifted for energies, which are extrapolated from a Gaussian smearing of 0.2 eV. Each energy had a search for lower electronic states. rev-vdW-DF2's also tested for a magnet, and the other methods have spin only where it found one. In a bond or a structure the slab's atoms are marked (s) and the layer's (l), and z is from the slab's highest atom under the layer alone. Atoms count as bonded within 1.22 times the sum of their covalent radii plus 0.1 Å, and hollows of different stacking aren't told apart. Wavenumbers are with the slab held still, so by the reduced mass the stretch of a bond to one of its atoms is too low, by up to about half where that atom is much the lighter. The layer is held still too, so the stretch of a heavy atom's bond to one of its light atoms can be several times too low. The layer serves as the surface. Its atoms stay near their places in the lowest arrangement found in which all touch the slab, and none of the slab's moves by over about 1.8 Å. Each energy is taken against that layer alone. Whatever the equation names is added to the whole layer. Whether such a layer would form, or last at a process's temperature, isn't tested here. Each reactant and product is at its lowest found, in a cell of its own with the whole layer.", "the_layer_alone_in_rev-vdW-DF2": {"copies_by_their_bonds": {"Si to 2 Ni and 3 Si": 3}}, "search": "The learned potential PET-MAD began 18 scans and 40 guesses with the bonds half made, and refined the lowest. DFT tried 2 of its lowest paths, and a lower one may exist. Moves between sites are taken to be faster than the step.", "known_errors": ["Against 15 barriers of small molecules on Ru, Rh, Ir and NiAl, derived from measurements (three are those of functionals that match molecular beams, one of them RPBE), the mean absolute error was 0.41 eV (46% of the mean size) in rev-vdW-DF2, 0.50 (55%) in r²SCAN+rVV10, 0.35 (39%) in optB88-vdW and 0.16 (18%) in RPBE. On average rev-vdW-DF2 put the 7 from the gas 0.56 eV (77%) too low, the 5 splittings on the surface 0.29 eV (31%) too low and the 3 recombinations 0.28 eV (22%) too high. In rev-vdW-DF2, 29 differences between them of over 0.2 eV (0.87 on average) were 58% off, and 86% had the right sign. So rev-vdW-DF2 missed our pass mark (0.2 eV and 25%, with differences under 50% off and 85% right in sign). RPBE met it. Trends between faces are barely tested. No measured case had a halogen, a precursor or a large ligand, or was on Mo or a silicide.", "In all 26 whole reactions that were checked against tabulated enthalpies (of metal halides, carbonyls and RuO₄), all four methods put the way from the gaseous precursor to the film too far uphill, by a mean 1.6 to 1.9 eV a molecule (47% to 57% of the mean size). Their spread doesn't show this error, and how it's shared among the steps is unknown.", "That check is of clean faces. Among spectators only two values were checked, water's binding among O on Ru and CO's barrier to burning among O on Rh (with 0.44 of a layer, against the measured 0.5), and the mean absolute error was 0.18 eV (20% of the mean size) in rev-vdW-DF2, 0.33 (37%) in r²SCAN+rVV10, 0.18 (21%) in optB88-vdW and 0.27 (30%) in RPBE. These are too few for a pass.", "A lower arrangement may exist. A fragment that is no step's reactant has seldom had such a start.", "Of 161 random states and tops on covered faces, a search twice as long from another seed found one lower by over 0.1 eV for 29 (18%), by 1.12 eV at most, and only a higher one for 25. It found one for 1 of the 2 that had none.", "In 14 random cases with no spin in the narrower cells, VASP's r²SCAN+rVV10 gave the saddles' heights over their two ends within 0.008 eV of this program's on average (1.0% of their mean size), and 0.04 eV at worst."], "outcome": "The top is a saddle that was converged on DFT's forces, with a negative curvature along its mode. DFT relaxations from its two sides gave the structures before and after it. Those could stop at 0.05 eV/Å, so either may be a shelf and no true minimum.", "top_above_the_reactants_eV": {"covered": {"r²SCAN+rVV10": 0.24, "RPBE": 0.25}, "clean": {"rev-vdW-DF2": 0.2, "r²SCAN+rVV10": 0.25, "optB88-vdW": 0.21, "RPBE": 0.18}}, "top_above_the_free_molecule_eV": {"covered": {"rev-vdW-DF2": -3.4, "r²SCAN+rVV10": -3.19, "optB88-vdW": -3.31, "RPBE": -2.17, "range": "1.23 eV, 41% of their mean size (0.21 eV without RPBE)", "signs": "agree"}, "clean": {"rev-vdW-DF2": -3.94, "r²SCAN+rVV10": -3.8, "optB88-vdW": -3.82, "RPBE": -2.77}}, "top_above_the_products_eV": {"covered": {"r²SCAN+rVV10": 0.86, "RPBE": 1.03}, "clean": {"rev-vdW-DF2": 0.95, "r²SCAN+rVV10": 1.03, "optB88-vdW": 0.97, "RPBE": 1.05}}, "reaction_energy_eV": {"covered": {"rev-vdW-DF2": -0.58, "r²SCAN+rVV10": -0.63, "optB88-vdW": -0.58, "RPBE": -0.79, "range": "0.21 eV, 33% of their mean size (0.05 eV without RPBE)", "signs": "agree"}, "clean": {"rev-vdW-DF2": -0.75, "r²SCAN+rVV10": -0.78, "optB88-vdW": -0.76, "RPBE": -0.87}}, "rise_of_the_top_from_the_clean_face_eV": {"r²SCAN+rVV10": 0.61, "optB88-vdW": 0.51, "RPBE": 0.59, "signs": "agree"}, "rates": {"about": "By transition-state theory, at kT/h over the highest in free energy of the top and the two sides, with no tunnelling, diffusion or count of equivalent paths. Where two fragments meet, a constant is per site, and is to be multiplied by both coverages. The adsorbate's atoms vibrate harmonically on a rigid slab, with imaginary modes and those under 50 cm⁻¹ raised to that, which understates the entropy of what is loosely bound. They leave out the layer's own vibrations and the entropy of its arrangements.", "°C": [200, 300, 400], "forward": {"rev-vdW-DF2_zero_point_change_to_the_top_eV": -0.01, "rev-vdW-DF2_prefactor_over_the_top_at_300_°C_per_s": "2.9e+12", "log10_rate_constant_per_s": {"rev-vdW-DF2": [10.1, 10.5, 10.8], "r²SCAN+rVV10": [10.0, 10.5, 10.8], "optB88-vdW": [10.1, 10.5, 10.8], "RPBE": [9.9, 10.4, 10.7], "range": [0.2, 0.1, 0.1], "range_without_RPBE": [0.1, 0.0, 0.0]}}, "backward": {"rev-vdW-DF2_zero_point_change_to_the_top_eV": -0.01, "rev-vdW-DF2_prefactor_over_the_top_at_300_°C_per_s": "2.6e+12", "log10_rate_constant_per_s": {"rev-vdW-DF2": [3.9, 5.4, 6.5], "r²SCAN+rVV10": [3.3, 4.9, 6.0], "optB88-vdW": [3.9, 5.4, 6.5], "RPBE": [1.5, 3.4, 4.8], "range": [2.4, 2.0, 1.7], "range_without_RPBE": [0.6, 0.5, 0.5]}}, "from_the_gas": {"about": "Of an ideal gas that is trapped at every collision, and then either leaves or takes this step, on 15 sites a nm².", "collisions_per_site_and_s_at_10_Pa": [7100.0, 6400.0, 5900.0], "log10_chance_per_collision": {"rev-vdW-DF2": [0.0, 0.0, 0.0], "r²SCAN+rVV10": [0.0, 0.0, 0.0], "optB88-vdW": [0.0, 0.0, 0.0], "RPBE": [0.0, 0.0, 0.0], "range": [0.0, 0.0, 0.0], "range_without_RPBE": [0.0, 0.0, 0.0]}}}, "in_rev-vdW-DF2": {"apart": {"NiCl2*": "Ni to 4 Si; Cl to 1 Si (×2)", "NiCl*": "Ni to 4 Si; Cl to 1 Si", "Cl*": "Cl to 1 Si"}, "along_the_path": {"before": {"eV_against_the_top_on_the_structures_mesh": -0.24, "parting_Ni1–Cl2_Å": 2.27, "bonded": "Ni to 4 Si; Cl to 1 Si (×2)"}, "top": {"eV_against_the_top_on_the_structures_mesh": 0.0, "parting_Ni1–Cl2_Å": 2.86, "bonded": "Ni to 4 Si; Cl to 1 Ni and 1 Si; Cl to 1 Si"}, "after": {"eV_against_the_top_on_the_structures_mesh": -0.04, "parting_Ni1–Cl2_Å": 3.32, "bonded": "Ni to 1 Ni and 4 Si; Cl to 1 Ni and 1 Si; Cl to 1 Si"}}, "at_the_top": {"bonds_to_the_slab_Å": {"Ni1–Si(s)": [2.22, 2.23, 2.29], "Ni1–Si(l)": [2.5], "Cl2–Si(s)": [2.33], "Cl2–Ni(s)": [2.64], "Cl3–Si(l)": [2.24]}, "own_bonds_Å": {"Ni1–Cl3": 2.33}, "bader_charge_e": -1.47, "bader_charges_e": {"Ni1": -0.24, "Cl2": -0.58, "Cl3": -0.64}, "work_function_eV": {"the_layer_alone": 4.85, "with_it": 5.0}, "wavenumbers_cm-1": "71i 82 87 121 143 171 192 210 276", "structure_Å": "Ni1 0.00 0.00 0.76; Cl2 2.62 0.35 1.85; Cl3 -0.68 -1.35 2.54; Si(s) -1.28 -0.72 -0.91; Si(s) 0.11 2.01 -0.33; Si(s) 1.93 0.08 -0.36; Si(l) -0.42 -2.46 0.62; Ni(s) 4.07 0.81 -0.31"}}, "doubts": ["Some of these results are doubtful; see the notes after them."], "notes_on_the_results": {"doubts": ["On PET-MAD 31 of 112 starts of NiCl2* broke up, so it may split as it lands. Its state is only the lowest that stayed whole.", "On PET-MAD 30 of 112 starts of NiCl2* on the clean face broke up, so it may split as it lands. Its state is only the lowest that stayed whole."]}, "run_times": ["a search for a fragment's layers with the learned potential PET-MAD (111 atoms): 1,681 s on 16 vCPUs (AMD EPYC).", "anneals by molecular dynamics, and relaxations with a learned potential, and not DFT (93 atoms): 109 s on one shared H100.", "relaxations with a learned potential, and not DFT (93 atoms): 1 s on one shared H100.", "rev-vdW-DF2 relaxation of a slab in our DFT code, 2 runs (93 atoms): 56 to 58 s each on 16 vCPUs (AMD EPYC).", "rev-vdW-DF2 single point on a slab in our DFT code, with a search for lower electronic states, 3 runs (93 to 96 atoms): 19 to 249 s each on 16 vCPUs (AMD EPYC).", "a search for a fragment's poses with the learned potential PET-MAD (96 atoms): 874 s on 16 vCPUs (AMD EPYC).", "a search for a step's saddles with the learned potential PET-MAD (96 atoms): 1,037 s on 16 vCPUs (Intel Xeon).", "rev-vdW-DF2 search for a saddle and its ends in our DFT code, with the learned potential PET-MAD choosing the steps (96 atoms): 904 s on 16 vCPUs (Intel Xeon).", "r²SCAN+rVV10 single point on a slab in our DFT code, with a search for lower electronic states, 2 runs (93 to 96 atoms): 116 to 146 s each on 16 vCPUs (AMD EPYC).", "optB88-vdW single point on a slab in our DFT code, with a search for lower electronic states, 2 runs (93 to 96 atoms): 39 to 119 s each on 16 vCPUs (AMD EPYC, Intel Xeon).", "RPBE single point on a slab in our DFT code, with a search for lower electronic states, 2 runs (93 to 96 atoms): 47 to 88 s each on 16 vCPUs (AMD EPYC, Intel Xeon).", "rev-vdW-DF2 force constants of an adsorbate by finite differences in our DFT code (96 atoms): 187 s on 16 vCPUs (AMD EPYC)."]}